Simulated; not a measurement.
{"formula": "BaLaON", "space_group": "Pmc2_1", "property": "orbital make-up of the electronic states", "method": {"name": "r²SCAN, with Löwdin's projections of the states", "program": "our DFT code", "known_error": "In our tests on 61 crystals, our DFT code and VASP agreed within 0.05 eV on a centre and 1 point on a share nine times in ten, but another choice of orbitals often changes a share by 10 to 60% of itself, and typically moves a centre by 0.1 eV, or by 0.3 for an early metal's d and 0.7 for a metal's p."}, "notes": ["Our DFT code projects the states on free atoms' orbitals, made orthogonal by Löwdin's method, and our own script averages over energy, so counts and shares are approximate.", "A shell's centre is the mean energy of the middle 80% of its filled states, over all its element's atoms, and its marks are the means around their 10% and 90% points. Its count includes its share of the bonds, so a formally empty shell has one too.", "What a shell has below the lowest energy that is counted, as in the 2s bands of N, O and F, is left out, so its count can be short.", "Energies are from the valence-band top, and states are counted down to −12 eV, or −17 for Ba 5p. A shell may have gaps between its marks, so its centre is a mean and needn't be a level. Weight in a distant band can pull a mark far out, and the centre too.", "The shares of the highest filled and the lowest empty state are means over any states that are degenerate with them. Those within 0.3 eV can differ, since a flatter band nearby can outweigh that state.", "The empty d shell of Ba is projected on for the shares, and not for the counts.", "The d shells of Ba and La are wide enough to take in part of the neighbours' states, so their weight in the filled states can be too high.", "The f shell of La is empty in the free atom, so its count is mixed in from other states, and its weight in the filled states depends much on the projection.", "r²SCAN puts the empty f levels of La too low, so their share of the lowest empty states can be too high.", "These states are calculated without spin–orbit coupling, which would split Ba 5p.", "The remaining notes are on the crystal's structure and ground state.", "The gap in r²SCAN is typically 20 to 30% too narrow, by our tests."], "caution": "Some of these results are doubtful; see the notes after them.", "values": {"filled_shells": {"Ba 5p": {"electrons_per_atom": 5.9, "centre_eV": -12.24, "lower_mark_eV": -12.9, "upper_mark_eV": -10.7}, "La 5d": {"electrons_per_atom": 1.6, "centre_eV": -1.85, "lower_mark_eV": -5.6, "upper_mark_eV": -0.7}, "La 4f": {"electrons_per_atom": 0.2, "centre_eV": -1.5, "lower_mark_eV": -4.2, "upper_mark_eV": -0.5}, "O 2p": {"electrons_per_atom": 5.0, "centre_eV": -2.66, "lower_mark_eV": -3.1, "upper_mark_eV": -1.9}, "N 2p": {"electrons_per_atom": 4.2, "centre_eV": -0.94, "lower_mark_eV": -1.6, "upper_mark_eV": -0.4}}, "shares_within_0.3_eV_of_the_valence_band_top_percent": {"N 2p": 71, "La 5d": 10, "Ba 5d": 5, "O 2p": 4, "La 4f": 3, "the rest": 8}, "shares_within_0.3_eV_of_the_conduction_band_bottom_percent": {"Ba 5d": 18, "La 5d": 11, "La 4f": 5, "N 2p": 5, "O 2p": 2, "the rest": 59}, "shares_of_the_highest_filled_state_percent": {"N 2p": 78, "La 5d": 7, "La 4f": 4, "Ba 5d": 2, "O 2p": 1, "the rest": 7}, "shares_of_the_lowest_empty_state_percent": {"La 4f": 6, "N 2p": 4, "La 5d": 2, "the rest": 88}}, "structure": {"cell": {"a": 4.353, "b": 7.553, "c": 5.715}, "sites": [["Ba", "2a", 0, 0.1702, 0], ["La", "2b", 0.5, 0.3409, 0.5087], ["O", "2a", 0, 0.194, 0.4737], ["N", "2b", 0.5, 0.3583, 0.926]], "relaxed_in": "r²SCAN", "starting_structure": "a calculated one from the Open Quantum Materials Database"}, "ground_state": {"method": "r²SCAN", "program": "our DFT code", "energy_above_hull_meV_per_atom": 85, "magnetic_order": "none"}, "notes_on_the_results": {"notes": ["The highest energy at which Ba 5p holds most of the states is −11.98 eV, and the next band begins 1.15 eV above that.", "The rest of the states lies in shells that aren't named, such as most elements' outer s, or in no orbital, as between the atoms. At the conduction-band bottom it is so large that the named shells are a poor description. Most metals' empty p shells aren't projected on, so their neighbours' counts and shares take in part of that weight."]}, "run_times": {"this_property": ["Our DFT code, r²SCAN single point with density of states, 2 runs (8 atoms, 120 k-points, 1,040-point k-mesh for the density of states): 25 to 26 s each on 16 vCPUs (AMD EPYC).", "Of these, the runs added for the analysis of the shells (methods run: r²SCAN) used 6.7 vCPU-minutes.", "Of these, the runs added for the analysis of the band edges (methods run: r²SCAN) used 6.9 vCPU-minutes.", "A calculation may also rest on runs that weren't added for it."]}}